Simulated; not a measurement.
{"formula": "C12H10CuIN6", "space_group": "P-1", "property": "Bader charges", "method": {"name": "r²SCAN+rVV10, with Bader's analysis of the density", "program": "our DFT code", "known_error": "In our tests on over 100 crystals, our DFT code's and VASP's mean charges of an element differed by 0.01 e in the median, and by about 0.3 e at most, in perchlorates, where our DFT code's match a calculation with all the electrons."}, "notes": ["Sites are numbered by element in the order of the structure's list, and are given only where an element's atoms differ by 0.05 e or more.", "A Bader charge is not an oxidation state: in a salt it's usually smaller, and in an alloy it also counts how the atoms share the space.", "Our own script averages the atoms' charges, and gives any maximum of the density on a bond between two like atoms of a non-metal or metalloid to those atoms.", "The values leave out spin–orbit coupling.", "The remaining notes are on the crystal's structure and ground state.", "r²SCAN binds monovalent Cu in halides too weakly against divalent Cu and the metal, by 0.3 to 0.5 eV for each Cu atom in our tests against measurement. So it makes the real CuCl, CuBr and CuI unstable, and halides with less Cu too stable.", "r²SCAN+rVV10 puts Cu's and Ag's filled d levels too high, so such a compound's gap is typically 0.6 to 1.1 eV too narrow, and can close."], "caution": "The crystal's structure or ground state is in some doubt; see the notes after the results.", "structure": {"cell": {"a": 8.018, "b": 8.976, "c": 10.096, "alpha": 74.92, "beta": 74.41, "gamma": 65.48}, "sites": [["Cu", "2i", 0.04, 0.499, 0.1184], ["C", "2i", 0.1194, 0.8091, 0.1079], ["C", "2i", 0.1776, 0.4423, 0.3652], ["C", "2i", 0.2048, 0.921, 0.6099], ["C", "2i", 0.1858, 0.6038, 0.2998], ["C", "2i", 0.1855, 0.9053, 0.1516], ["C", "2i", 0.2105, 0.1978, 0.4906], ["C", "2i", 0.266, 0.7803, 0.7083], ["C", "2i", 0.2674, 0.049, 0.5951], ["C", "2i", 0.2543, 0.6925, 0.3514], ["C", "2i", 0.2545, 0.8452, 0.2752], ["C", "2i", 0.3857, 0.7719, 0.7896], ["C", "2i", 0.4384, 0.9067, 0.7691], ["N", "2i", 0.1013, 0.3694, 0.3121], ["N", "2i", 0.1244, 0.2159, 0.389], ["N", "2i", 0.1198, 0.6611, 0.1787], ["N", "2i", 0.2441, 0.3387, 0.4795], ["N", "2i", 0.331, 0.3728, 0.565], ["N", "2i", 0.3829, 0.0418, 0.6734], ["H", "2i", 0.0664, 0.849, 0.0113], ["H", "2i", 0.1086, 0.9316, 0.5478], ["H", "2i", 0.1862, 1.0236, 0.0894], ["H", "2i", 0.218, 0.6794, 0.7239], ["H", "2i", 0.2275, 0.4477, 0.6302], ["H", "2i", 0.3102, 0.6411, 0.4466], ["H", "2i", 0.3075, 0.9171, 0.3121], ["H", "2i", 0.3864, 0.2603, 0.6271], ["H", "2i", 0.4357, 0.6644, 0.8684], ["H", "2i", 0.4701, 0.0944, 0.1682], ["I", "2i", 0.2928, 0.3409, 0.9319]], "relaxed_in": "r²SCAN+rVV10", "starting_structure": "a measured one from the Crystallography Open Database"}, "values": {"mean_charges_e": {"Cu": 0.53, "C": 0.34, "N": -0.96, "H": 0.16, "I": -0.49}, "charges_of_unlike_sites_e": {"C1": 0.55, "C2": 1.0, "C3": -0.01, "C4": 0.54, "C5": -0.02, "C6": 1.0, "C7": -0.03, "C8": 0.58, "C9": -0.01, "C10": -0.02, "C11": -0.04, "C12": 0.55, "N1": -0.77, "N2": -0.7, "N3": -1.29, "N4": -0.97, "N5": -0.7, "N6": -1.3, "H1": 0.07, "H2": 0.1, "H3": 0.09, "H4": 0.09, "H5": 0.41, "H6": 0.11, "H7": 0.09, "H8": 0.48, "H9": 0.09, "H10": 0.08}, "mean_basin_volumes_Å3": {"Cu": 15.1, "C": 9.7, "N": 13.3, "H": 5.5, "I": 46.9}}, "ground_state": {"method": "r²SCAN+rVV10", "program": "our DFT code", "energy_above_hull_meV_per_atom": 248, "magnetic_order": "none"}, "notes_on_the_results": {"notes": ["The remaining notes are on the crystal's structure and ground state.", "Its volume ends 7% smaller and its cell's a ends 6% shorter than in the measured structure from which it began. The calculation leaves out thermal and zero-point expansion."]}, "run_times": {"this_property": ["Our DFT code, r²SCAN+rVV10 single point with Bader charges (60 atoms, 80 k-points): 1.9 min on 16 vCPUs (Intel Xeon)."]}}